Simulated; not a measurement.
{"material": "amorphous C₇₈Si₂₂ at 2.014 g/cm³", "family": "covalent amorphous films", "design": {"base": "C", "second": "Si", "second_percent": 22, "third": null, "third_percent": 0, "fourth": null, "fourth_percent": 0, "packing": 69}, "nominal_atomic_percent": {"C": 78.0, "Si": 22.0}, "method": "One cell of this glass, which learned potentials quenched from the melt and DFT then relaxed. One cell's values scatter about the glass's. Springs hindered gas molecules from forming while it was hot, and where there is Si they also hinder any O from bonding to C or H. The density is an input. So fast a quench leaves far more dangling bonds than a real film has, and the composition may really crystallise or unmix. VASP then calculated the cells in r²SCAN+rVV10 at one k-point, without spin. A cell counts as relaxed if no force is over 0.15 eV/Å. A learned potential proposes how the ions follow a strain or a field, and directions in which it slides are pinned. That can leave one cell's modulus a fifth too high. The moduli are Voigt's averages, an upper bound. Neighbours are counted within 0.4 Å of the sum of their covalent radii but not across four-membered rings, and their means are over the atoms other than hydrogen. The mean bond length averages each kind of bond's median, and leaves out bonds to hydrogen. The formation energy is from the elements' crystals and molecules, whose runs had their own cutoff and k-meshes, with no correction. The electrons' responses are plain r²SCAN's. The spectrum is of independent electrons on a finer mesh, with the empty bands raised by HSE06's shift. The index is at 633 nm, from ε∞ in a finite field, with that spectrum's dispersion. A defect's absorption can pull a cell's index below √ε∞.", "check_against_measurements": {"summary": "Against measurements on deposited films, at their measured densities, this method's mean error, and its root-mean-square error in a change, were: Young's modulus 15% high and 31% (9 cases, and 4 with no value); index 31% high and 76% (10 cases, and 7 with no value); dielectric constant κ 4% low and 23% (13 cases, and 1 with no value). Over amorphous materials of all sorts, they were 1% high and 2% for 50 bond lengths, and 1% high and 13% for 53 coordination numbers. The index did no better than predicting no change. No formation energy or thermal conductivity was compared.", "properties": {"Young's modulus": {"bar": "missed, with an error in a change of 31%, against a bar of 22% and 143% for predicting no change", "least_change_taken_as_resolved": "37%"}, "dielectric constant κ": {"bar": "missed, with an error in a change of 23%, against a bar of 15% and 40% for predicting no change", "least_change_taken_as_resolved": "27%"}, "mean bond length": {"bar": "missed, with an error in a change of 2.7% among films, against a bar of 2% and 22% for predicting no change", "least_change_taken_as_resolved": "4%"}, "mean coordination number": {"bar": "missed, with an error in a change of 13% (15% among films), against a bar of 10% and 69% for predicting no change", "least_change_taken_as_resolved": "17%"}}, "failed": {"refractive index": "an error in a change of 76%, against a bar of 3.5% and 18% for predicting no change"}}, "atoms_in_the_cell": {"C": 78, "Si": 22}, "density_g_per_cm3": 2.014, "youngs_modulus_gpa": 143.08, "mean_coordination": 3.18, "mean_bond_length_angstrom": 1.669, "formation_energy_ev_per_atom": 0.646, "pressure_gpa": -2.588, "bulk_modulus_gpa": 102.666, "shear_modulus_gpa": 56.432, "failures": [], "structure_from_the_learned_potential": {"cubic_cell_side_angstrom": 10.863, "positions_angstrom": {"C": [[3.278, 4.951, 9.257], [6.804, 1.951, 10.121], [0.312, 7.295, 1.052], [2.075, 5.869, 0.465], [8.242, 6.523, 2.203], [7.101, 9.281, 5.462], [4.913, 2.784, 8.428], [4.617, 0.531, 9.762], [4.766, 2.165, 4.601], [5.697, 3.712, 7.74], [0.173, 10.699, 0.342], [0.907, 0.608, 7.992], [5.133, 10.667, 5.391], [4.312, 0.836, 5.024], [0.65, 5.897, 0.755], [1.589, 3.619, 10.435], [10.047, 0.0, 3.178], [7.136, 3.793, 7.698], [4.085, 8.02, 2.955], [1.081, 5.452, 6.404], [8.547, 7.603, 5.982], [5.635, 6.194, 3.25], [4.108, 5.973, 8.833], [4.025, 7.196, 1.666], [4.621, 9.257, 8.177], [10.731, 8.24, 10.747], [0.472, 3.496, 0.525], [4.117, 4.571, 4.623], [5.076, 4.923, 1.093], [8.335, 3.757, 2.678], [5.313, 1.879, 9.551], [7.145, 5.938, 2.906], [7.727, 4.933, 7.042], [5.255, 4.907, 3.943], [0.546, 2.714, 5.686], [7.273, 0.723, 10.686], [9.515, 6.682, 6.299], [7.297, 4.547, 3.138], [6.808, 5.957, 6.792], [6.091, 2.564, 4.103], [4.194, 0.102, 0.162], [3.43, 5.571, 5.425], [3.825, 3.189, 4.83], [10.816, 4.745, 0.988], [6.573, 10.581, 5.168], [2.25, 4.995, 5.954], [7.55, 0.598, 4.646], [6.305, 8.135, 5.81], [8.401, 2.434, 3.113], [4.627, 10.36, 8.859], [8.547, 7.752, 1.604], [8.48, 8.988, 5.496], [9.933, 8.121, 1.218], [0.283, 1.15, 10.748], [0.717, 1.582, 9.274], [2.645, 6.943, 1.176], [4.271, 6.583, 6.001], [6.191, 3.925, 3.741], [3.995, 10.187, 1.159], [9.157, 5.303, 6.848], [10.824, 2.189, 0.817], [4.959, 7.689, 5.317], [1.783, 2.641, 9.436], [1.107, 10.09, 8.013], [5.683, 2.703, 10.762], [0.744, 9.285, 9.117], [7.188, 7.156, 6.22], [2.41, 4.825, 10.399], [1.524, 8.99, 2.271], [1.576, 7.801, 1.626], [0.046, 6.94, 8.464], [7.346, 1.827, 3.965], [0.374, 9.599, 10.43], [4.916, 6.018, 1.854], [4.926, 7.455, 3.826], [5.427, 3.84, 0.53], [7.559, 10.462, 0.216], [0.19, 7.953, 9.297]], "Si": [[0.461, 7.123, 6.663], [9.876, 5.453, 8.774], [3.103, 3.245, 8.276], [7.287, 8.718, 0.652], [7.095, 7.243, 9.647], [10.748, 9.785, 1.971], [5.113, 5.537, 7.335], [4.801, 7.655, 9.282], [2.467, 0.157, 4.787], [7.997, 3.085, 9.161], [10.642, 4.085, 6.601], [9.093, 4.976, 1.539], [0.445, 0.968, 6.103], [2.305, 3.166, 5.91], [4.26, 9.198, 6.288], [9.825, 1.542, 2.39], [1.807, 9.183, 6.436], [10.296, 3.005, 8.704], [4.925, 8.523, 0.591], [3.096, 9.659, 2.829], [9.283, 10.616, 4.836], [8.051, 5.198, 10.254]]}}, "structure_relaxed_by_dft": {"cubic_cell_side_angstrom": 10.863, "positions_angstrom": {"C": [[3.268, 4.925, 9.258], [6.808, 1.92, 10.125], [0.325, 7.266, 1.091], [2.077, 5.845, 0.466], [8.252, 6.52, 2.18], [7.099, 9.294, 5.487], [4.909, 2.78, 8.401], [4.577, 0.57, 9.716], [4.796, 2.212, 4.657], [5.66, 3.714, 7.7], [0.232, 10.686, 0.374], [0.852, 0.614, 8.028], [5.128, 10.696, 5.437], [4.328, 0.873, 5.05], [0.659, 5.871, 0.792], [1.583, 3.589, 10.438], [10.017, 10.825, 3.21], [7.101, 3.823, 7.703], [4.098, 8.021, 2.918], [1.097, 5.452, 6.419], [8.538, 7.6, 5.977], [5.661, 6.222, 3.227], [4.095, 5.956, 8.832], [4.044, 7.177, 1.636], [4.55, 9.256, 8.178], [10.776, 8.234, 10.772], [0.444, 3.474, 0.514], [4.144, 4.636, 4.663], [5.131, 4.907, 1.097], [8.357, 3.77, 2.711], [5.324, 1.898, 9.533], [7.171, 5.965, 2.897], [7.702, 4.939, 7.028], [5.271, 4.951, 3.957], [0.599, 2.722, 5.619], [7.283, 0.678, 10.617], [9.5, 6.684, 6.315], [7.325, 4.561, 3.175], [6.766, 5.95, 6.739], [6.125, 2.598, 4.162], [4.124, 0.092, 0.079], [3.496, 5.606, 5.553], [3.864, 3.24, 4.877], [10.801, 4.729, 0.983], [6.575, 10.605, 5.218], [2.299, 4.987, 6.071], [7.571, 0.617, 4.713], [6.302, 8.141, 5.772], [8.421, 2.447, 3.155], [4.571, 10.402, 8.797], [8.553, 7.745, 1.537], [8.486, 8.998, 5.523], [9.957, 8.11, 1.227], [0.288, 1.13, 10.778], [0.675, 1.584, 9.299], [2.657, 6.935, 1.154], [4.181, 6.757, 6.048], [6.216, 3.961, 3.78], [4.027, 10.149, 1.089], [9.145, 5.31, 6.87], [10.809, 2.174, 0.846], [4.963, 7.738, 5.271], [1.801, 2.596, 9.469], [1.076, 10.104, 8.013], [5.68, 2.665, 10.771], [0.766, 9.26, 9.131], [7.169, 7.148, 6.178], [2.397, 4.806, 10.397], [1.535, 8.973, 2.286], [1.596, 7.781, 1.626], [0.039, 6.898, 8.489], [7.368, 1.86, 4.02], [0.446, 9.584, 10.444], [4.945, 6.008, 1.84], [4.958, 7.475, 3.79], [5.427, 3.807, 0.528], [7.606, 10.418, 0.127], [0.209, 7.922, 9.32]], "Si": [[0.441, 7.111, 6.684], [9.861, 5.41, 8.78], [3.092, 3.2, 8.281], [7.341, 8.679, 0.532], [7.088, 7.22, 9.528], [10.772, 9.775, 2.009], [5.021, 5.525, 7.279], [4.778, 7.64, 9.278], [2.472, 0.28, 4.65], [7.961, 3.11, 9.171], [10.649, 4.045, 6.595], [9.067, 4.951, 1.49], [0.394, 1.0, 6.131], [2.345, 3.155, 5.958], [4.14, 9.206, 6.274], [9.843, 1.53, 2.443], [1.708, 9.243, 6.403], [10.251, 2.979, 8.676], [4.972, 8.5, 0.56], [3.116, 9.655, 2.784], [9.305, 10.623, 4.895], [8.016, 5.189, 10.251]]}}, "run_times": ["melt and quenches on learned NEPs in LAMMPS, and an anneal on PET-MAD-S 1.6, 6 runs (100 atoms): 4,911 to 5,621 s each on 4 vCPUs (AMD EPYC).", "r²SCAN+rVV10 relaxation in VASP, 5 runs (100 atoms): 514 to 1,153 s each on 16 vCPUs (AMD EPYC).", "r²SCAN response to a field in VASP, with no result, 2 runs: 66 to 87 s each on 16 vCPUs (AMD EPYC, Intel Xeon).", "r²SCAN+rVV10 elastic constants in VASP, 5 runs (100 atoms): 959 to 1,138 s each on 16 vCPUs (AMD EPYC).", "HSE06 levels in VASP, 3 runs (100 atoms): 106 to 127 s each on 16 vCPUs (AMD EPYC).", "r²SCAN optical spectrum in VASP, 3 runs (100 atoms): 332 to 632 s each on 16 vCPUs (AMD EPYC).", "r²SCAN response to a field in VASP (100 atoms): 2,713 s on 16 vCPUs (AMD EPYC).", "a step, with no result: 11,148 s on 16 vCPUs (AMD EPYC).", "r²SCAN+rVV10 force constants in VASP (100 atoms): 495 s on 16 vCPUs (AMD EPYC)."]}